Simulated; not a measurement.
{"formula": "PbMnO(BO3)", "space_group": "Pnma", "property": "magnetic ordering temperature, exchange couplings and magnons", "method": {"name": "r²SCAN+U (U = 1.7 eV on Mn) fit to collinear orders' energies, with a classical Monte Carlo", "program": "The DFT code and UppASD 6.0.2", "known_error": "On oxides and fluorides with a U it was mostly too low, and came within a quarter of the measured ordering temperature for 7 of 9 in our first test but only 1 of 11 in a second, where it gave 0.1 to 2 times the measured one, and it was far too high for a ferromagnetic iodide."}, "notes": ["The couplings are from the energies of collinear orders, with the relaxed crystal held. 15 runs were made, in cells of up to 56 atoms. The k-meshes have 32 to 72 points.", "The Curie–Weiss temperature is much rougher than an ordering temperature, and can have the wrong sign where couplings compete.", "A coupling's neighbours are the number of such pairs that an atom of its first site has, on average.", "With the same couplings, quantum spins S would have mean-field and Curie–Weiss temperatures (S + 1)/S times as large as these classical ones.", "With a U the couplings and magnons may still be too strong. Classical spins order too low, which can hide that in the temperature.", "The values leave out spin–orbit coupling.", "The remaining notes are on the crystal's structure and ground state.", "In our tests on oxides, the gap in r²SCAN with a U missed measured ones by 0.5 eV on average, and was about as often too wide as too narrow.", "r²SCAN+U can choose the wrong magnetic order, or give one to a crystal that really has none."], "values": {"curie_temperature_K": 73, "mean_field_temperature_K": 131, "curie_weiss_temperature_K": 131, "model_keeps_the_order": true, "magnon_bandwidth_meV": 35, "spin_wave_stiffness_meV_Å2": 39, "exchange_stiffness_pJ_per_m": 0.71, "mean_spins_with_what_they_induce_μB": {"Mn": 4.0}, "chief_couplings": [{"pair": "Mn–Mn", "distance_Å": 2.99, "neighbours": 2, "J_meV": 13.4}, {"pair": "Mn–Mn", "distance_Å": 5.48, "neighbours": 4, "J_meV": -0.1}, {"pair": "Mn–Mn", "distance_Å": 5.97, "neighbours": 2, "J_meV": -0.3}, {"pair": "Mn–Mn", "distance_Å": 6.24, "neighbours": 4, "J_meV": 1.7}, {"pair": "Mn–Mn", "distance_Å": 6.24, "neighbours": 4, "J_meV": 0.3}, {"pair": "Mn–Mn", "distance_Å": 6.81, "neighbours": 2, "J_meV": 0.06}, {"pair": "Mn–Mn", "distance_Å": 7.44, "neighbours": 4, "J_meV": 0.02}]}, "structure": {"cell": {"a": 6.81, "b": 5.972, "c": 8.599}, "sites": [["Pb", "4c", 0.0449, 0.25, 0.3523], ["Mn", "4a", 0, 0, 0], ["B", "4c", 0.2937, 0.25, 0.7628], ["O", "4c", 0.2136, 0.25, 0.9072], ["O", "4c", 0.3936, 0.25, 0.3957], ["O", "8d", 0.1631, 0.5484, 0.1889]], "relaxed_in": "r²SCAN+U (U = 1.7 eV on Mn)", "starting_structure": "a measured one from the Crystallography Open Database"}, "ground_state": {"method": "r²SCAN+U", "program": "dft", "energy_above_hull_meV_per_atom": 0, "magnetic_order": "ferromagnetic"}, "notes_on_the_results": {"notes": ["They are fitted to E = −Σ J e·e over pairs of unit vectors, so a positive J favours parallel spins. There are 7 couplings, out to 7.4 Å, which take in those of longer bonds. The fit misses the energies by 0.03 meV per spin, where those energies span 35 meV per spin.", "All of one atom's couplings add up to: Mn +33.8 meV.", "In the model this order is stable against every small turn, so no spiral, canting or other order lies lower.", "The magnons are from linear spin-wave theory without anisotropy. Their stiffness is the geometric mean of three principal values that run from 24 to 72 meV Å².", "The remaining notes are on the crystal's structure and ground state.", "The gap depends on the magnetic order: on the k-points of the final runs in r²SCAN+U, an order with opposed spins at +3.9 meV per Mn has a gap about 0.4 eV wider than the given order's."]}, "run_times": {"this_property": ["r²SCAN+U single point, 15 runs (spin-polarised): from 15 s (28 atoms, 72 k-points) to 73 s (56 atoms, 32 k-points) on 16 vCPUs, summing to 9.1 min.", "UppASD, classical Heisenberg Monte Carlo temperature scan with the model's ground state and spin waves (4 spins and 44 couplings per cell, supercells of some thousands of spins): 17 s on 16 vCPUs (AMD EPYC).", "Together these used 2.5 vCPU-hours."]}}